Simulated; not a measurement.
{"formula": "Nb3GaC2", "space_group": "P6_3/mmc", "property": "optical response and colour of a metal", "method": {"name": "r²SCAN", "program": "dft", "known_error": "In our tests on 21 metals, its reflectance near 633 nm missed the measured one by 4 percentage points in the median, but by 19 to 28 in copper, TiN and AuAl₂, and in an earlier test by 38 in VN."}, "notes": ["The spectrum is that of independent particles, without local fields or spin–orbit coupling. The free electrons' damping isn't calculated, but taken as 0.1 eV. The transitions between bands are smeared by 0.1 eV, and their lifetimes, which would smooth peaks and dips, are left out.", "A reflectance is a flat surface's at normal incidence, and the colour is that of its mirror reflection in daylight. They and ε are means over polarisations. The film is free-standing and has that mean ε, and the sunlight is AM1.5G. The sphere is far smaller than the wavelength, and a value for a range is a mean over photon energy.", "The lowest plasmon is taken as the first energy at which ε₁ rises through zero with an ε₂ under 2, or under 5 if that zero is sharp. The strongest peak of energy loss can lie far higher. Over 8 eV ε₁ often grazes zero, so the plasmon can be many eV wide, and another zero could have counted. Its energy hasn't been tested against measurement."], "structure": {"cell": {"a": 3.122, "c": 18.967}, "sites": [["Nb", "2a", 0, 0, 0], ["Nb", "4f", "1/3", "2/3", 0.1348], ["Ga", "2b", 0, 0, 0.25], ["C", "4f", "1/3", "2/3", 0.5696]], "relaxed_in": "r²SCAN", "starting_structure": "a calculated one from the Open Quantum Materials Database"}, "values": {"unscreened_plasma_energy_of_free_electrons_eV": 2.53, "least_unscreened_plasma_energy_over_polarisations_eV": 1.99, "polarisation_of_plasmon_and_onset": "across c", "lowest_plasmon_eV": 18.48, "interband_onset_eV": null, "reflectance_percent": {"450 nm": 53, "550 nm": 61, "633 nm": 63, "650 nm": 64}, "permittivity_at_633_nm": {"ε1": -1.1, "ε2": 35}, "interband_ε2": {"0.5 eV": 38, "0.75 eV": 36, "1 eV": 31, "1.25 eV": 30, "1.5 eV": 39, "2 eV": 33, "3 eV": 15, "5 eV": 11}, "plasmonic_quality_−ε1/ε2_at_633_nm": 0.03, "colour_CIELAB": {"L*": 82, "a*": -1, "b*": 7, "C*": 7}, "sunlight_absorbed_by_an_opaque_piece_percent": 42, "daylight_through_a_10_nm_film_percent": 15, "width_of_hyperbolic_range_eV": 0.0, "absorption_of_a_small_sphere_in_water_um2_per_um3": {"400 to 700 nm": 12, "700 to 1350 nm": 2.6}, "mean_interband_ε2_from_800_to_2500_nm": 34}, "ground_state": {"method": "r²SCAN", "program": "dft", "energy_above_hull_meV_per_atom": 0, "magnetic_order": "none"}, "notes_on_the_results": {"notes": ["The DFT code found the electrons' ground state again for the spectrum, with its own PAW datasets, at the structure that an earlier build had relaxed. The spectrum's ε₁ includes, at each photon energy, the part from the empty bands above those that are summed, and from the atoms' cores where their datasets allow that.", "The free electrons' plasma energy is 2.53 eV (2.8 across c and 2.0 along c). The plasmon is given for light polarised across c, where the crystal conducts best. That polarisation's ε₁ first rises through zero at 0.39 eV, but with an ε₂ of 59 that is too damped to count as a plasmon. The lowest zero that is sharp, or has little loss, is the plasmon at 18.48 eV.", "Up to 8 eV, the mean ε₂ of the transitions between bands has local peaks of 44 at 1.7 eV and 13 at 4.7 eV. For light polarised across c, the ε₂ of the transitions between bands is already over 1 at 0.3 eV, the lowest energy that is looked at, so no onset is given. A clear window, in which it stays under 1 just above the plasmon, is looked for only where the plasmon lies under 5 eV.", "At 633 nm, by axis, ε is 3.4 + 36i across c and −10 + 34i along c. Depending on the polarisation, it reflects 61% across c and 67% along c, a contrast of 6 points.", "The absorption of a small sphere of it in water has no strong, clear peak between 0.5 and 5 eV, but rises to 45 μm² per μm³ by 5 eV. The sphere's plasmon needs ε₁ near −3.5 and a small ε₂.", "From 3.51 eV to 4.36 eV, ε₁ is negative for one polarisation and positive for another, and that is the widest of several such stretches. But to count as hyperbolic it has to be larger in size than ε₂ in both, and no such range is 0.05 eV wide. Within that stretch it comes nearest at 3.97 eV, where ε is −3.9 + 12i across c and 3.5 + 10i along c.", "ε₁ only grazes zero at the plasmon of 18.48 eV, so a small change in ε₁ would remove that crossing. At energies just above the plasmon it stays under 0.02, and it turns negative again at 18.62 eV. Its widest positive stretch after that is from 21.87 eV to the spectrum's end, at 24.00 eV."]}, "run_times": {"this_property": ["r²SCAN single point with independent-particle optics (12 atoms, 588 k-points, 83 empty bands, k·p interpolation between the k-points): 3.6 min on 16 vCPUs (Intel Xeon)."]}}